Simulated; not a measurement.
{"material": "amorphous SiO₂/largely crystalline HfO₂ with an oxide layer of 75% Ga and 25% Ti", "family": "dipole layers between amorphous silica and largely crystalline hafnia", "design": {"dopant": "Ga", "codopant": "Ti", "share": 25}, "added_cations_1e14_per_cm2": {"Ga": 5.44, "Ti": 1.81}, "method": "Learned potentials made this structure. NEP89 quenched the two films, and PET-MAD relaxed them, and then, with every mass set to 25 u, melted the middle of the stack at 5000 K, held it at 3200 K for 4.5 ps, cooled it to 1400 K in 9 ps and then to 100 K, and relaxed it. r²SCAN at 500 eV (PAW, Γ point, dipole correction) then relaxed it for up to 12 steps, towards 0.12 eV/Å. Atoms tagged 0 stayed where the potentials put them, and those tagged 2 moved as one body. The undoped stacks' and crystalline oxides' values were calculated beforehand in the DFT code, with the same PAW files. A threshold shift is the vacuum step of a blank, which is the same stack with a layer of HfO₂, less this stack's.", "check_against_measurements": "This method missed its check: for six elements, differences between mean shifts were 0.32 V off, where 0.25 was allowed and predicting no change gives 0.44. That supports a large change's direction, and not its size. The other quantities are unchecked. No measured shift was compared for Ga. Measured with Ti alone, in other stacks: about +0.25 V for 1 nm of its oxide (Maeng et al., Applied Physics Letters 96, 082905, 2010).", "limits": "There is no silicon channel, gate metal or fixed charge, and the layer was put at the interface by hand. The potentials have no explicit long-range electrostatics. PET-MAD's energies favour large dipoles more than r²SCAN's do, so it probably exaggerates differences between layers. The slab's free faces can set its gap. The melt's height is fixed by an assumed volume for each oxide, which the added thickness mostly repeats.", "note": "This is one small glass. Its step scatters from glass to glass by 0.6 to 1.2 V, depending on the layer, so only the mean of many is a prediction. A state's shares are as the DFT code divides it among the atoms, and another division would give other shares.", "zero_of_the_shifts": "The blank only adds HfO₂ to HfO₂, which should shift nothing, yet its vacuum step lies 0.26 ± 0.05 V from that of the stack with no layer, for an unknown cause. So the zero of these shifts is unsure by about that much, and those from the blank were mostly more negative than the measured ones.", "threshold_shift_of_all_cells_V": {"mean": 0.077, "standard_error": 0.066, "cells": 128, "mean_from_the_stack_with_no_layer": 0.342}, "r2SCAN": {"vacuum_step_hafnia_less_silica_eV": -2.091, "slab_gap_eV": 3.424, "highest_filled_state_shares": {"Si": 0.03, "O": 0.95, "Hf": 0.0, "Ga": 0.01, "Ti": 0.0}, "lowest_empty_state_shares": {"Si": 0.02, "O": 0.49, "Hf": 0.08, "Ga": 0.31, "Ti": 0.1}, "threshold_shift_V": 0.475, "largest_force_left_eV_per_angstrom": 0.105, "dopants": {"Ga": {"effective_coordination_number": 3.86, "oxygen_bond_angstrom": 1.862, "share_of_its_oxygens_on_Si": 0.44, "share_of_its_oxygens_on_Hf": 0.44}, "Ti": {"effective_coordination_number": 3.8, "oxygen_bond_angstrom": 1.83, "share_of_its_oxygens_on_Si": 0.38, "share_of_its_oxygens_on_Hf": 0.38}}, "Si_O_Si_bridges": 42, "oxygens_on_one_Si": 12, "O_O_bonds": 0}, "structure_from_the_learned_potentials": {"cell_angstrom": [10.5, 10.5, 29.0], "elements": "Si O Si O O O O O O Si O O O O Si Si O Si O Si O O O O Si O Si Si O O Si O O Si Si Si O O O Si O Si O O O Si Si Si Si O O O O O O O O O O O Si Si O O Si O O Si O O O O Hf O O O O O O O O O O O Hf Hf Hf O Hf O O O O O Hf Hf O O Hf O Hf O O O Hf O O O O Hf Hf O O Hf O O O O Hf Hf O O Hf Hf O O Hf O O Hf O O O Hf Hf O O O Hf O Hf O Hf O Ga Ga O Ga Ga Ti O O Ga O O O O Ga O O O O Ti O O", "tags": "111010101100101011100001100001100000100110101101111001101110001000011100111121222112111212221112212122221211222122212111211211122111122112212222111111111111111111111", "positions_angstrom": [[3.789, 0.392, 14.924], [10.341, 0.745, 10.506], [0.952, 1.767, 14.908], [9.895, 1.526, 6.387], [4.225, 7.015, 12.1], [2.95, 8.216, 5.665], [2.233, 0.758, 15.124], [3.954, 6.67, 9.09], [6.187, 2.22, 12.45], [7.656, 2.456, 13.089], [7.539, 0.433, 5.619], [5.524, 9.154, 5.59], [1.048, 7.604, 12.15], [8.316, 4.594, 8.031], [9.096, 0.114, 11.384], [4.426, 3.384, 8.913], [2.07, 4.422, 12.478], [7.148, 4.965, 9.103], [1.669, 2.458, 10.732], [0.412, 2.685, 6.93], [1.203, 8.597, 7.576], [1.874, 0.763, 8.555], [1.94, 2.366, 6.514], [6.77, 6.496, 9.395], [9.958, 7.714, 12.664], [10.326, 4.081, 6.365], [7.068, 9.426, 6.06], [8.041, 10.284, 8.66], [0.317, 2.795, 8.559], [5.28, 8.655, 10.304], [1.985, 2.805, 12.273], [9.375, 7.399, 7.611], [2.1, 6.208, 7.16], [9.219, 7.242, 5.993], [4.06, 9.236, 6.32], [2.875, 1.327, 7.365], [8.207, 3.985, 12.945], [3.12, 4.274, 8.585], [8.546, 5.795, 5.668], [8.046, 5.288, 11.931], [4.087, 9.815, 13.731], [1.636, 7.568, 6.387], [9.415, 9.213, 12.184], [5.764, 4.244, 8.56], [7.8, 4.469, 10.532], [4.784, 2.917, 12.076], [8.265, 1.59, 6.496], [4.05, 8.294, 9.346], [1.407, 7.604, 10.552], [4.6, 3.028, 10.478], [7.915, 10.276, 10.28], [0.289, 7.352, 5.46], [3.415, 0.221, 6.321], [9.312, 6.335, 12.031], [2.621, 8.601, 10.121], [9.588, 9.929, 8.324], [6.802, 6.264, 12.28], [3.452, 2.134, 12.588], [8.578, 1.263, 12.463], [7.849, 1.303, 8.074], [10.303, 8.498, 8.374], [2.657, 5.803, 8.634], [1.624, 6.133, 9.863], [7.112, 9.356, 7.692], [8.732, 4.411, 6.487], [4.313, 8.902, 7.871], [8.168, 8.371, 5.459], [0.88, 1.636, 9.588], [0.942, 2.178, 13.327], [0.016, 8.134, 9.91], [4.19, 2.051, 8.01], [7.878, 3.098, 5.994], [4.136, 9.855, 18.294], [8.779, 2.724, 17.364], [0.847, 5.932, 19.907], [6.062, 8.551, 17.689], [0.768, 4.221, 23.54], [4.348, 3.207, 19.628], [4.269, 4.222, 23.54], [0.768, 9.47, 23.541], [9.52, 1.812, 21.531], [4.183, 0.69, 19.889], [2.826, 3.251, 17.68], [7.769, 9.469, 23.54], [7.691, 9.881, 18.282], [4.295, 4.576, 18.117], [6.06, 7.238, 19.395], [4.27, 9.47, 23.54], [2.503, 7.136, 19.389], [6.02, 9.787, 21.721], [6.017, 1.814, 21.531], [9.52, 9.787, 21.72], [9.83, 8.08, 17.478], [5.961, 0.511, 18.15], [1.057, 4.37, 17.34], [2.518, 8.32, 23.111], [4.266, 7.03, 23.478], [0.682, 8.413, 19.721], [9.52, 3.07, 23.113], [5.097, 4.665, 15.691], [4.27, 5.655, 22.01], [7.771, 4.22, 23.541], [7.772, 7.028, 23.481], [4.27, 1.78, 23.487], [9.641, 6.99, 19.381], [2.519, 4.539, 21.722], [5.794, 7.738, 14.929], [4.361, 9.967, 16.2], [9.52, 4.534, 21.718], [6.02, 3.07, 23.114], [9.52, 8.319, 23.112], [7.78, 0.66, 19.881], [0.769, 7.028, 23.485], [4.271, 0.408, 22.015], [2.513, 7.066, 21.527], [4.32, 5.87, 19.802], [0.77, 1.779, 23.486], [2.429, 0.54, 18.025], [7.811, 4.53, 18.07], [0.804, 9.735, 18.293], [2.521, 1.817, 21.532], [7.6, 10.26, 16.167], [9.491, 1.951, 19.32], [2.519, 3.072, 23.115], [0.647, 3.105, 19.018], [4.335, 8.365, 19.637], [2.488, 2.057, 19.35], [6.02, 4.537, 21.722], [6.02, 7.063, 21.529], [6.014, 2.032, 19.446], [7.754, 5.847, 19.775], [0.52, 5.811, 15.947], [6.028, 5.866, 17.825], [7.77, 0.405, 22.013], [0.769, 5.657, 22.011], [7.442, 2.346, 14.782], [2.471, 8.56, 17.906], [7.769, 1.778, 23.483], [0.771, 0.407, 22.014], [7.975, 5.861, 16.096], [7.772, 5.654, 22.011], [9.522, 7.062, 21.529], [6.019, 8.32, 23.111], [2.52, 9.791, 21.723], [6.169, 6.138, 15.822], [5.904, 7.07, 10.924], [6.043, 3.211, 17.579], [5.781, 2.95, 15.669], [4.224, 8.014, 13.736], [9.658, 6.849, 15.954], [9.75, 7.645, 14.286], [9.657, 5.336, 18.071], [6.071, 9.27, 15.918], [0.728, 0.676, 19.869], [0.939, 3.078, 15.852], [7.767, 3.194, 19.619], [4.712, 1.698, 15.009], [8.628, 1.416, 16.009], [10.136, 0.891, 15.219], [4.775, 4.357, 12.834], [7.879, 8.325, 19.507], [3.253, 6.599, 14.444], [3.414, 5.562, 12.997], [2.604, 5.737, 17.862], [9.52, 0.312, 17.992]]}, "structure_after_r2SCAN": {"cell_angstrom": [10.5, 10.5, 29.0], "elements": "Si O Si O O O O O O Si O O O O Si Si O Si O Si O O O O Si O Si Si O O Si O O Si Si Si O O O Si O Si O O O Si Si Si Si O O O O O O O O O O O Si Si O O Si O O Si O O O O Hf O O O O O O O O O O O Hf Hf Hf O Hf O O O O O Hf Hf O O Hf O Hf O O O Hf O O O O Hf Hf O O Hf O O O O Hf Hf O O Hf Hf O O Hf O O Hf O O O Hf Hf O O O Hf O Hf O Hf O Ga Ga O Ga Ga Ti O O Ga O O O O Ga O O O O Ti O O", "tags": "111010101100101011100001100001100000100110101101111001101110001000011100111121222112111212221112212122221211222122212111211211122111122112212222111111111111111111111", "positions_angstrom": [[4.006, 0.086, 14.69], [10.401, 0.684, 10.476], [1.139, 1.384, 14.706], [9.895, 1.526, 6.387], [4.264, 6.805, 11.964], [2.95, 8.216, 5.665], [2.441, 0.404, 14.88], [3.954, 6.67, 9.09], [6.293, 2.137, 12.351], [7.766, 2.378, 12.972], [7.539, 0.433, 5.619], [5.524, 9.154, 5.59], [1.087, 7.547, 12.125], [8.316, 4.594, 8.031], [9.169, 0.031, 11.336], [4.426, 3.384, 8.913], [2.112, 4.222, 12.528], [7.148, 4.942, 9.081], [1.75, 2.427, 10.656], [0.412, 2.685, 6.93], [1.203, 8.597, 7.576], [1.874, 0.763, 8.555], [1.94, 2.366, 6.514], [6.821, 6.482, 9.368], [9.993, 7.62, 12.584], [10.326, 4.081, 6.365], [7.068, 9.426, 6.06], [8.041, 10.284, 8.66], [0.317, 2.795, 8.559], [5.303, 8.616, 10.306], [2.085, 2.628, 12.205], [9.375, 7.399, 7.611], [2.1, 6.208, 7.16], [9.219, 7.242, 5.993], [4.06, 9.236, 6.32], [2.875, 1.327, 7.365], [8.265, 3.927, 12.89], [3.12, 4.274, 8.585], [8.546, 5.795, 5.668], [8.073, 5.227, 11.87], [4.337, 9.558, 13.472], [1.636, 7.568, 6.387], [9.445, 9.131, 12.16], [5.764, 4.244, 8.56], [7.774, 4.393, 10.5], [4.868, 2.813, 12.029], [8.265, 1.59, 6.496], [4.067, 8.289, 9.343], [1.433, 7.592, 10.53], [4.636, 3.02, 10.46], [7.941, 10.236, 10.279], [0.289, 7.352, 5.46], [3.415, 0.221, 6.321], [9.348, 6.261, 11.913], [2.639, 8.595, 10.118], [9.588, 9.929, 8.324], [6.837, 6.201, 12.236], [3.562, 1.97, 12.506], [8.699, 1.196, 12.398], [7.849, 1.303, 8.074], [10.303, 8.498, 8.374], [2.657, 5.803, 8.634], [1.626, 6.114, 9.86], [7.112, 9.356, 7.692], [8.732, 4.411, 6.487], [4.313, 8.902, 7.871], [8.168, 8.371, 5.459], [0.892, 1.621, 9.562], [1.05, 1.855, 13.157], [0.037, 8.128, 9.906], [4.19, 2.051, 8.01], [7.878, 3.098, 5.994], [4.393, 9.5, 18.028], [9.003, 2.34, 17.121], [1.102, 5.554, 19.609], [6.311, 8.208, 17.421], [1.031, 3.844, 23.248], [4.596, 2.843, 19.346], [4.533, 3.844, 23.248], [1.032, 9.093, 23.249], [9.784, 1.435, 21.239], [4.441, 0.328, 19.607], [3.067, 2.911, 17.404], [8.032, 9.092, 23.248], [7.954, 9.517, 18.007], [4.53, 4.237, 17.838], [6.315, 6.889, 19.12], [4.534, 9.093, 23.248], [2.76, 6.78, 19.101], [6.283, 9.41, 21.429], [6.281, 1.437, 21.239], [9.784, 9.41, 21.428], [10.05, 7.696, 17.235], [6.218, 0.163, 17.869], [1.295, 4.038, 17.072], [2.782, 7.942, 22.819], [4.529, 6.653, 23.186], [0.942, 8.044, 19.431], [9.784, 2.693, 22.821], [5.248, 4.352, 15.561], [4.533, 5.278, 21.718], [8.035, 3.843, 23.249], [8.035, 6.651, 23.189], [4.534, 1.403, 23.195], [9.894, 6.624, 19.099], [2.782, 4.162, 21.43], [6.006, 7.417, 14.709], [4.586, 9.619, 15.936], [9.784, 4.157, 21.426], [6.283, 2.692, 22.822], [9.784, 7.942, 22.82], [8.036, 0.292, 19.597], [1.033, 6.651, 23.192], [4.534, 0.031, 21.723], [2.777, 6.688, 21.235], [4.567, 5.51, 19.524], [1.034, 1.402, 23.194], [2.69, 0.192, 17.738], [8.054, 4.172, 17.806], [1.063, 9.377, 18.011], [2.785, 1.44, 21.24], [7.834, 9.928, 15.895], [9.743, 1.585, 19.038], [2.783, 2.694, 22.823], [0.892, 2.743, 18.74], [4.594, 8.01, 19.366], [2.742, 1.704, 19.059], [6.284, 4.16, 21.43], [6.284, 6.686, 21.237], [6.27, 1.679, 19.169], [8.016, 5.481, 19.495], [0.743, 5.445, 15.64], [6.283, 5.531, 17.572], [8.034, 0.028, 21.721], [1.032, 5.28, 21.719], [7.619, 2.141, 14.64], [2.734, 8.208, 17.638], [8.033, 1.401, 23.191], [1.034, 0.03, 21.722], [8.174, 5.464, 15.839], [8.035, 5.277, 21.719], [9.786, 6.685, 21.237], [6.283, 7.943, 22.818], [2.784, 9.414, 21.431], [6.377, 5.807, 15.572], [5.912, 6.997, 10.864], [6.297, 2.873, 17.351], [5.961, 2.648, 15.484], [4.41, 7.765, 13.596], [9.852, 6.457, 15.744], [9.814, 7.443, 14.198], [9.902, 4.983, 17.766], [6.308, 8.954, 15.662], [0.995, 0.306, 19.585], [1.131, 2.685, 15.659], [8.03, 2.837, 19.368], [4.909, 1.394, 14.83], [8.828, 1.076, 15.738], [10.346, 0.484, 15.023], [4.845, 4.222, 12.837], [8.133, 7.962, 19.234], [3.407, 6.425, 14.384], [3.457, 5.397, 12.927], [2.848, 5.404, 17.574], [9.777, -0.07, 17.727]]}, "run_times": ["melt and quench of 2 cells with the learned potential PET-MAD, 64 runs (165 atoms): 2,139 to 5,651 s each on 4 vCPUs (AMD EPYC, Intel Xeon).", "r²SCAN relaxation, 128 runs (165 atoms): 107 to 778 s each on 16 vCPUs (AMD EPYC, Intel Xeon).", "HSE06 single point, 4 runs (165 atoms): 545 to 797 s each on 16 vCPUs (AMD EPYC)."]}